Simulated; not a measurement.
{"formula": "ZrTiIn2", "space_group": "P4/mmm", "property": "magnetic moments under pressure", "method": {"name": "r²SCAN, from cells of slightly less and more volume with the shape and atoms relaxed, at 0 K", "program": "dft", "known_error": "In our tests of r²SCAN on three strongly magnetic metals, the net moment's fall with pressure was within 12% of the measured one in two of them, but three times too small in YFe₂, and in 29 crystals whose d ln m/d ln V was 1 or more, another meta-GGA found no magnetic order in half, and typically differed by a factor of two in the rest."}, "notes": ["The remaining notes are on the crystal's structure and ground state.", "r²SCAN can give a metal moments that are too large, or that the real one lacks, and can choose the wrong order."], "caution": "Some of these results are doubtful; see the notes after them.", "structure": {"cell": {"a": 3.059, "c": 8.835}, "sites": [["Zr", "1a", 0, 0, 0], ["Ti", "1b", 0, 0, 0.5], ["In", "2h", 0.5, 0.5, 0.2604]], "relaxed_in": "r²SCAN", "starting_structure": "a calculated one from the Alexandria database"}, "values": {"log_moment_slope_with_log_volume": 1.5, "hydrostatic_bulk_modulus_GPa": 96.7}, "ground_state": {"method": "r²SCAN", "program": "dft", "energy_above_hull_meV_per_atom": 26, "magnetic_order": "ferromagnetic", "kind_of_order_is_decided_in_this_method": false}, "notes_on_the_results": {"notes": ["With 2% less and more volume (steps of 0.02 in ln V), and the shape and atoms relaxed, in the same magnetic order, the pressure changes by +2.03 and −1.84 GPa, which is a bulk modulus of 96.7 GPa. Each 1% of volume changes a by 0.34% and c by 0.32%.", "The integral of the spin density's size, which is 0.38 μB per atom, changes by −2.89% when squeezed and by +3.11% when stretched, so d ln m/d ln V is 1.50. The net moment changes by −0.008 and +0.003 μB per formula unit.", "Its elastic constants didn't settle whether the structure is mechanically stable, and these results are for it with its symmetry kept.", "The remaining notes are on the crystal's structure and ground state.", "The crystal lies 26 meV per atom above another structure of this formula, one from Alexandria in space group P4/mmm too but with its atoms arranged differently.", "The magnetic order is undecided, since the lowest states are too close to rank with confidence.", "A non-collinear magnetic order, of which none was calculated, is likely to be lower."]}, "run_times": {"this_property": ["r²SCAN relaxation in a fixed cell, 7 runs (4 atoms, 2,420 k-points, spin-polarised): from 13 s (1 step) to 29 s (2 steps) on 16 vCPUs (Intel Xeon), summing to 2.2 min."]}}